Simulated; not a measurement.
{"formula": "Al8SiO14", "space_group": "Pmc2_1", "property": "Bader charges", "method": {"name": "r²SCAN, with Bader's analysis of the density", "program": "our DFT code", "known_error": "In our tests on over 100 crystals, our DFT code's and VASP's mean charges of an element differed by 0.01 e in the median, and by about 0.3 e at most, in perchlorates, where our DFT code's match a calculation with all the electrons."}, "notes": ["A Bader charge is not an oxidation state: in a salt it's usually smaller, and in an alloy it also counts how the atoms share the space.", "Our own script averages the atoms' charges, and gives any maximum of the density on a bond between two like atoms of a non-metal or metalloid to those atoms.", "The remaining notes are on the crystal's structure and ground state.", "The gap in r²SCAN is typically 20 to 30% too narrow, by our tests."], "values": {"mean_charges_e": {"Al": 2.58, "Si": 3.32, "O": -1.71}, "mean_basin_volumes_Å3": {"Al": 3.5, "Si": 3.0, "O": 15.4}}, "structure": {"cell": {"a": 2.938, "b": 7.688, "c": 22.99}, "sites": [["Al", "2a", 0, -0.003, 0], ["Al", "2a", 0, 0.0632, 0.1306], ["Al", "2a", 0, 0.1047, 0.7964], ["Al", "2a", 0, 0.4414, 0.6987], ["Al", "2a", 0, 0.4845, 0.825], ["Al", "2b", 0.5, 0.2684, 0.5858], ["Al", "2b", 0.5, 0.2302, 0.2442], ["Al", "2b", 0.5, 0.2459, 0.9108], ["Si", "2a", 0, 0.3737, 0.0292], ["O", "2a", 0, 0.1611, 0.8708], ["O", "2a", 0, 0.1587, 0.1964], ["O", "2a", 0, 0.2028, 0.5352], ["O", "2a", 0, 0.1802, 0.0597], ["O", "2a", 0, 0.3202, 0.7657], ["O", "2a", 0, 0.3447, 0.6295], ["O", "2a", 0, 0.3165, 0.2896], ["O", "2a", 0, 0.3426, 0.9605], ["O", "2b", 0.5, 0.0059, 0.2797], ["O", "2b", 0.5, 0.0523, 0.6199], ["O", "2b", 0.5, 0.0488, 0.964], ["O", "2b", 0.5, 0.4492, 0.8653], ["O", "2b", 0.5, 0.4409, 0.2008], ["O", "2b", 0.5, 0.4699, 0.0471]], "relaxed_in": "r²SCAN", "starting_structure": "a calculated one from the Materials Project"}, "ground_state": {"method": "r²SCAN", "program": "our DFT code", "energy_above_hull_meV_per_atom": 104, "magnetic_order": "none"}, "notes_on_the_results": {"notes": ["The basins leave out 5% of the cell, where the density is under 0.001 electrons per bohr³."]}, "run_times": {"this_property": ["Our DFT code, r²SCAN single point with Bader charges (46 atoms, 80 k-points): 39 s on 16 vCPUs (AMD EPYC)."]}}